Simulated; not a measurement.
{"formula": "C15H14O4", "space_group": "P-1", "property": "band gap", "method": {"name": "HSE06, without phonons or spin–orbit coupling, but for the values that name the coupling", "program": "dft", "known_error": "In our tests on crystals of molecules or rare-gas atoms, HSE06's gap was 2 to 4.6 eV narrower than our G₀W₀'s and 3.8 narrower than one measured band gap, though 0.3 above one edge of absorption."}, "notes": ["Coordinates of k are in the reciprocal axes of the conventional cell."], "values": {"band_gap_eV": 4.02, "gap_type": "indirect, but nearly direct", "valence_top_at": "zone-boundary point k = (0.5, 0.5, 0.5)", "conduction_bottom_at": "Γ", "least_direct_gap_eV": 4.05, "least_direct_gap_at": "Γ", "band_gap_with_spin_orbit_eV": 4.02}, "structure": {"cell": {"a": 7.2, "b": 8.595, "c": 10.429, "alpha": 80.19, "beta": 76.31, "gamma": 85.64}, "sites": [["C", "2i", 0.024, 0.3378, 0.1606], ["C", "2i", 0.0527, 0.4635, 0.2229], ["C", "2i", 0.0799, 0.4097, 0.7705], ["C", "2i", 0.1393, 0.6607, 0.8898], ["C", "2i", 0.1269, 0.2277, 0.4536], ["C", "2i", 0.1663, 0.1162, 0.5575], ["C", "2i", 0.1771, 0.2147, 0.131], ["C", "2i", 0.2169, 0.4729, 0.2852], ["C", "2i", 0.2412, 0.4085, 0.8218], ["C", "2i", 0.272, 0.5351, 0.8803], ["C", "2i", 0.2553, 0.3471, 0.3918], ["C", "2i", 0.3336, 0.1207, 0.6031], ["C", "2i", 0.3698, 0.0059, 0.7201], ["C", "2i", 0.423, 0.3515, 0.4365], ["C", "2i", 0.4615, 0.2397, 0.54], ["H", "2i", -0.0065, 0.2253, 0.423], ["H", "2i", 0.0563, 0.3127, 0.7229], ["H", "2i", 0.063, 0.0274, 0.6079], ["H", "2i", 0.1583, 0.7563, 0.9403], ["H", "2i", 0.2242, 0.0019, 0.0871], ["H", "2i", 0.2504, 1.0103, 0.8068], ["H", "2i", 0.3438, 0.3096, 0.8152], ["H", "2i", 0.3346, 0.7601, 0.129], ["H", "2i", 0.3984, 0.5357, 0.9195], ["H", "2i", 0.5005, 0.0303, 0.7473], ["H", "2i", 0.4096, 0.7536, 0.4245], ["H", "2i", 0.4639, 0.8395, -0.008], ["H", "2i", 0.3823, 0.8847, 0.6994], ["H", "2i", 0.4784, 0.5557, 0.6111], ["O", "2i", 0.116, 0.0841, 0.1081], ["O", "2i", 0.3099, 0.5937, 0.2545], ["O", "2i", 0.3456, 0.2381, 0.1244], ["O", "2i", 0.3636, 0.8605, 0.0692]], "relaxed_in": "r²SCAN+rVV10", "starting_structure": "a measured one from the Crystallography Open Database"}, "ground_state": {"method": "r²SCAN+rVV10", "program": "dft", "energy_above_hull_meV_per_atom": 164, "band_gap_eV": 3.28, "magnetic_order": "none"}, "notes_on_the_results": {"notes": ["Spin–orbit coupling doesn't change the gap in r²SCAN on this structure, and so is taken not to change HSE06's.", "The remaining notes are on the crystal's structure and ground state.", "Its volume ends 9% smaller than in the measured structure from which it began. The calculation leaves out thermal and zero-point expansion."]}, "run_times": {"this_property": ["HSE06 single point with band energies (66 atoms, 12 k-points, bands at 7 k-points): 30 s on 32 vCPUs (Intel Xeon).", "r²SCAN single point, 2 runs (66 atoms): 9 s (18 k-points) and 41 s (72 k-points) on 16 vCPUs (Intel Xeon).", "r²SCAN single point with band energies, 2 runs (66 atoms, 18 k-points): 23 s (bands at 81 k-points) and 31 s (bands at 44 k-points) on 16 vCPUs (Intel Xeon).", "r²SCAN+SOC single point with band energies (66 atoms, 18 k-points, with a search for the band edges over many further k-points): 57 s on 16 vCPUs (Intel Xeon).", "Together these used 59 vCPU-minutes.", "Of these, the runs added for a study of the band edges with spin–orbit coupling (methods run: r²SCAN, r²SCAN+SOC) used 43 vCPU-minutes.", "A calculation may also rest on runs that weren't added for it."]}}